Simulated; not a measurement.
{"fragment": "SiCH3", "formula": "SiCH3", "face": "MnP-type RhSi(011)", "about": "Part of a network of reactions for the thermal atomic layer deposition of RhSi on itself. The slab was cut from the crystal at rev-vdW-DF2's lattice (a = 5.570, b = 3.107, c = 6.393 Å), and is 7.0 Å thick, with its lowest 50% of atoms held and Si outermost. In rev-vdW-DF2 it had the lowest surface energy of 38 endings of 9 low-index faces that aren't polar, each in its smallest cell, at chemical potentials midway between those of the film's equilibria with its two neighbouring solids. In rev-vdW-DF2's tests of this slab with Cl, CO and an adatom, a finer k-mesh than the energies' moved an energy of adsorption by up to 0.02 eV (1.2%), and more held layers by 0.05 eV (3.8%), where the percentages are of those energies' mean size. The film is taken to be this form of the crystal, though it may grow in another, or be amorphous.", "method": "Plane-wave PAW DFT. rev-vdW-DF2 made the structures and vibrations, from starts that learned potentials proposed, and r²SCAN+rVV10, optB88-vdW and RPBE are single points on those structures. optB88-vdW is close kin to rev-vdW-DF2, so their agreement shows little, and RPBE has no dispersion, so it binds large fragments too weakly. A star marks what is adsorbed. Each fragment is alone in its cell on a clean face, where a film that grows is crowded and rough. Energies are electronic, with no zero-point energy unless they say so. The slab is Rh48Si48, with its lowest 48 atoms held, in a cell of 1.58 nm² by 25 Å, with a dipole correction. Its k-mesh is 2×2 shifted for structures and 2×2 shifted for energies, which are extrapolated from a Gaussian smearing of 0.2 eV. Each energy had a search for lower electronic states. rev-vdW-DF2's also tested for a magnet, and the other methods have spin only where it found one. Free molecules and solids were relaxed in rev-vdW-DF2 too, in cells and meshes of their own, and each method has one cutoff for them and the slab. Atoms count as bonded within 1.22 times the sum of their covalent radii plus 0.1 Å, and hollows of different stacking aren't told apart. Wavenumbers are with the slab held still, so by the reduced mass the stretch of a bond to one of its atoms is too low, by up to about half where that atom is much the lighter.", "search": "The learned potential PET-MAD relaxed 40 starts, which were made by docking it at random sites. It then tried 16 changes to the lowest. Another learned potential relaxed 96 more starts. DFT relaxed 4 of the proposed structures.", "known_errors": ["Against 9 binding energies of H, O and small molecules on Ru, Rh and Ir, derived from measurements, the mean absolute error was 0.33 eV (29% of the mean size) in rev-vdW-DF2, 0.49 (43%) in r²SCAN+rVV10, 0.33 (29%) in optB88-vdW and 0.29 (25%) in RPBE. In rev-vdW-DF2, all of them were too strong. RPBE's error is mostly that of NH₃ and two alkanes, which it binds too weakly or not at all. In rev-vdW-DF2, 7 differences between them of over 0.2 eV (0.61 on average) were 25% off, and 100% had the right sign. So rev-vdW-DF2 missed our pass mark (0.2 eV and 25%, with differences under 50% off and 85% right in sign). Trends between faces are barely tested. No measured case had a halogen, a precursor or a large ligand, or was on Mo or a compound.", "A random 75 early fragments were searched again, about three times as hard and from another seed. In rev-vdW-DF2 that found a state over 0.1 eV lower (3% of a mean formation energy) in 6 of them, by at most 0.8 eV. The larger ones among them had had about 50 to 65 starts on PET-MAD, where later ones have 112."], "formation_energy_eV": {"reaction": "CH4(g) + SiH4(g) → SiCH3* + 2.5 H2(g)", "rev-vdW-DF2": -0.54, "r²SCAN+rVV10": -0.51, "optB88-vdW": -0.43, "RPBE": -0.09, "range": "0.45 eV, 115% of their mean size (0.11 eV without RPBE)", "signs": "agree"}, "in_rev-vdW-DF2": {"bonded": "Si to 4 Rh and 2 Si", "bonds_to_the_slab_Å": {"Si5–Rh(s)": [2.42, 2.49, 2.58, 3.02], "Si5–Si(s)": [2.48, 2.58]}, "own_bonds_Å": {"C1–H2": 1.1, "C1–H3": 1.1, "C1–H4": 1.1, "C1–Si5": 1.89}, "bader_charge_e": 0.52, "bader_charges_e": {"C1": -0.7, "H2": 0.04, "H3": 0.04, "H4": 0.03, "Si5": 1.11}, "work_function_eV": {"clean": 4.84, "with_it": 4.52}, "d_band_centre_of_the_bonded_atoms_when_clean_eV": -2.07, "largest_move_of_a_slab_atom_Å": 0.25, "wavenumbers_cm-1": "71 93 108 170 207 250 679 727 736 1204 1387 1392 2938 3025 3036", "poses_and_their_eV_above_it_on_the_structures_mesh": [["Si to 4 Rh and 2 Si", 0.0], ["Si to 2 Rh and 2 Si", 0.22], ["Si to 2 Rh and 2 Si", 0.45]], "structure_Å": "C1 0.00 0.00 2.79; H2 -0.02 1.04 3.14; H3 -0.89 -0.53 3.16; H4 0.91 -0.49 3.16; Si5 0.03 -0.05 0.90; Si(s) -0.06 0.25 -1.56; Rh(s) 0.03 2.54 -0.65; Rh(s) 0.56 -1.92 -0.54; Rh(s) -2.02 -0.89 -0.43; Rh(s) 2.08 0.58 -0.36; Si(s) -1.92 1.44 0.08"}, "run_times": ["a search for a fragment's poses with the learned potential PET-MAD (101 atoms): 225 s on 16 vCPUs (AMD EPYC).", "relaxations with a learned potential, and not DFT (101 atoms): 11 s on one shared H100.", "rev-vdW-DF2 relaxation of a slab, 5 runs (96 to 101 atoms): 34 to 250 s each on 16 vCPUs (AMD EPYC).", "rev-vdW-DF2 single point on a slab, with a search for lower electronic states, 3 runs (96 to 101 atoms): 30 to 301 s each on 16 vCPUs (AMD EPYC).", "r²SCAN+rVV10 single point on a slab, with a search for lower electronic states, 2 runs (96 to 101 atoms): 138 to 146 s each on 16 vCPUs (AMD EPYC).", "optB88-vdW single point on a slab, with a search for lower electronic states, 2 runs (96 to 101 atoms): 26 to 50 s each on 16 vCPUs (AMD EPYC).", "RPBE single point on a slab, with a search for lower electronic states, 2 runs (96 to 101 atoms): 19 to 40 s each on 16 vCPUs (AMD EPYC).", "rev-vdW-DF2 force constants of an adsorbate by finite differences in the DFT code (101 atoms): 789 s on 16 vCPUs (AMD EPYC)."]}